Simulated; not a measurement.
{"formula": "K3InF6", "space_group": "Pn-3", "property": "band gap", "method": {"name": "HSE06, without phonons or spin–orbit coupling, but for the values that name the coupling", "program": "dft"}, "structure": {"origin_choice": 2, "cell": {"a": 8.966}, "sites": [["K", "2a", 0.25, 0.25, 0.25], ["K", "4b", 0, 0, 0], ["K", "6d", 0.25, 0.75, 0.75], ["In", "4c", 0.5, 0.5, 0.5], ["F", "24h", 0.0389, 0.5499, 0.7769]], "relaxed_in": "r²SCAN", "starting_structure": "a calculated one from the Materials Project"}, "values": {"band_gap_eV": 7.59, "gap_type": "indirect", "valence_top_at": "R", "conduction_bottom_at": "Γ", "least_direct_gap_eV": 7.76, "least_direct_gap_at": "Γ", "band_gap_with_spin_orbit_eV": 7.58}, "ground_state": {"method": "r²SCAN", "program": "dft", "energy_above_hull_meV_per_atom": 19, "band_gap_eV": 6.31, "magnetic_order": "none"}, "notes_on_the_results": {"notes": ["The gap with spin–orbit coupling is HSE06's, less the 0.01 eV that the coupling takes from the gap in r²SCAN on this structure.", "The remaining notes are on the crystal's structure and ground state.", "The crystal's relaxation began in space group Fd-3 with 80 atoms in the primitive cell, and ended within 0.03 Å of the higher symmetry of space group Pn-3.", "The crystal lies 19 meV per atom above another structure of this formula, one from OQMD in space group P2_1/c."], "on_the_method": {"known_error": "In our tests on 19 halides to which it gave over 6 eV, HSE06 was 2 eV narrower than the measured gap on average."}}, "run_times": {"this_property": ["HSE06 single point with band energies (40 atoms, 3×3×3 k-mesh, bands at 3 k-points): 37 s on 32 vCPUs (AMD EPYC).", "r²SCAN+SOC single point with band energies (40 atoms, 3×3×3 k-mesh, with a search for the band edges over many further k-points): 18 s on 16 vCPUs (AMD EPYC).", "Together these used 25 vCPU-minutes.", "Of these, the runs added for a study of the band edges with spin–orbit coupling (methods run: r²SCAN+SOC) used 4.8 vCPU-minutes.", "A calculation may also rest on runs that weren't added for it."]}}